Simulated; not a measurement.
{"material": "amorphous SiO₂/largely crystalline HfO₂ with an oxide layer of 50% Nd and 50% U, at 3.6×10¹⁴ cations/cm²", "family": "thinner and thicker dipole layers between amorphous silica and largely crystalline hafnia", "design": {"dopant": "U", "codopant": "Nd", "share": 50, "cations": 4}, "added_cations_1e14_per_cm2": {"Nd": 1.81, "U": 1.81}, "method": "Learned potentials made this structure. NEP89 quenched the two films, and PET-MAD relaxed them, and then, with every mass set to 25 u, melted the middle of the stack at 5000 K, held it at 3200 K for 4.5 ps, cooled it to 1400 K in 9 ps and then to 100 K, and relaxed it. r²SCAN in our DFT code at 500 eV (PAW, Γ point, dipole correction) then relaxed it for up to 12 steps, towards 0.12 eV/Å. Atoms tagged 0 stayed where the potentials put them, and those tagged 2 moved as one body. The undoped stacks' and crystalline oxides' values were calculated beforehand in our DFT code, with the same PAW files. A threshold shift is the vacuum step of a blank, which is the same stack with a layer of HfO₂, less this stack's. The learned potential is poor for open 4f shells, so it melted La in place of Nd, and only the DFT relaxation tells the two apart. There Nd is trivalent, with its 4f electrons held in the core, so their levels are left out of the gap. The blank's layer has as many cations as this one. What HSE06 adds to the blank is taken from a blank with eight. No cell was tested for whether bonds still join the silica to the hafnia.", "check_against_measurements": "At this dose the method failed its check. With La, Al and Y, mean shifts from the blank were 0.165 V off, where predicting no shift gives 0.166, though the three came out in the measured order. From the stack with no layer, which wasn't the check's zero, they were 0.05 V off. The measured values were interpolated or scaled from other doses, and the other elements and quantities are unchecked at this one. No measured shift was compared for Nd. No measured shift was compared for U.", "limits": "There is no silicon channel, gate metal or fixed charge, and the layer was put at the interface by hand. The potentials have no explicit long-range electrostatics. PET-MAD's energies favour large dipoles more than r²SCAN's do, so it probably exaggerates differences between layers. The slab's free faces can set its gap. The melt's height is fixed by an assumed volume for each oxide, which the added thickness mostly repeats.", "note": "This is one small glass. Its step scatters from glass to glass by 0.6 to 1.2 V, depending on the layer, so only the mean of many is a prediction. A state's shares are as our DFT code divides it among the atoms, and another division would give other shares.", "caution": "Some of these results are doubtful; see the notes after them.", "zero_of_the_shifts": "The blank only adds HfO₂ to HfO₂, which should shift nothing, yet its vacuum step lies 0.21 ± 0.05 V from that of the stack with no layer, for an unknown cause. So the zero of these shifts is unsure by about that much, and those from the blank were mostly more negative than the measured ones.", "threshold_shift_of_all_cells_V": {"mean": -0.228, "standard_error": 0.063, "cells": 125, "mean_from_the_stack_with_no_layer": -0.016}, "r2SCAN": {"vacuum_step_hafnia_less_silica_eV": -1.57, "slab_gap_eV": 2.559, "highest_filled_state_shares": {"Si": 0.01, "O": 0.83, "Hf": 0.03, "Nd": 0.0, "U": 0.13}, "lowest_empty_state_shares": {"Si": 0.0, "O": 0.11, "Hf": 0.0, "Nd": 0.0, "U": 0.89}, "threshold_shift_V": -0.293, "largest_force_left_eV_per_angstrom": 0.54, "dopants": {"Nd": {"effective_coordination_number": 5.9, "oxygen_bond_angstrom": 2.398, "share_of_its_oxygens_on_Si": 0.54, "share_of_its_oxygens_on_Hf": 0.46}, "U": {"effective_coordination_number": 3.51, "oxygen_bond_angstrom": 1.94, "share_of_its_oxygens_on_Si": 0.25, "share_of_its_oxygens_on_Hf": 0.38}}, "Si_O_Si_bridges": 44, "oxygens_on_one_Si": 8, "O_O_bonds": 0}, "structure_from_the_learned_potentials": {"cell_angstrom": [10.5, 10.5, 28.0], "elements": "Si O Si O O O O O O Si O O O O Si Si O Si O Si O O O O Si O Si Si O O Si O O Si Si Si O O O Si O Si O O O Si Si Si Si O O O O O O O O O O O Si Si O O Si O O Si O O O O Hf O O O O O O O O O O O Hf Hf Hf O Hf O O O O O Hf Hf O O Hf O Hf O O O Hf O O O O Hf Hf O O Hf O O O O Hf Hf O O Hf Hf O O Hf O O Hf O O O Hf Hf O O O Hf O Hf O Hf O O Nd Nd O U O O O O O O O U", "tags": "1110101011001010111000011000011000001001101011011110011011100010000111001111212221121112122211122121222212112221222121112112111221111221122122221111111111111", "positions_angstrom": [[5.4, 8.525, 11.703], [10.488, 1.188, 10.204], [1.311, 8.521, 10.771], [9.895, 1.526, 6.101], [7.191, 3.91, 15.225], [2.95, 8.216, 5.378], [4.296, 8.965, 12.778], [3.954, 6.67, 8.803], [7.778, 10.248, 15.463], [0.032, 0.662, 11.734], [7.539, 0.433, 5.332], [5.524, 9.154, 5.303], [1.391, 7.489, 11.999], [8.316, 4.594, 7.744], [8.004, 9.657, 11.327], [4.426, 3.384, 8.626], [2.582, 2.761, 13.392], [7.122, 4.83, 8.963], [2.046, 2.844, 10.195], [0.412, 2.685, 6.643], [1.203, 8.597, 7.29], [1.874, 0.763, 8.268], [1.94, 2.366, 6.227], [7.492, 6.331, 9.503], [7.606, 6.677, 11.132], [10.326, 4.081, 6.078], [7.068, 9.426, 5.774], [8.041, 10.284, 8.373], [0.317, 2.795, 8.272], [5.126, 8.754, 10.114], [1.083, 3.258, 13.186], [9.375, 7.399, 7.324], [2.1, 6.208, 6.873], [9.219, 7.242, 5.706], [4.06, 9.236, 6.033], [2.875, 1.327, 7.078], [0.254, 1.913, 12.715], [3.12, 4.274, 8.298], [8.546, 5.795, 5.381], [5.23, 3.89, 11.264], [6.574, 9.684, 12.122], [1.636, 7.568, 6.1], [8.423, 8.127, 11.185], [5.764, 4.244, 8.273], [6.666, 4.34, 10.553], [5.891, 3.321, 14.446], [8.265, 1.59, 6.209], [3.994, 8.29, 9.059], [2.222, 4.405, 10.733], [4.748, 2.783, 10.131], [7.66, 10.302, 9.903], [0.289, 7.352, 5.174], [3.415, 0.221, 6.034], [1.143, 4.429, 11.966], [2.629, 8.692, 9.827], [9.588, 9.929, 8.037], [6.114, 7.061, 11.747], [5.623, 3.662, 12.842], [9.077, 0.038, 12.127], [7.849, 1.303, 7.788], [10.303, 8.498, 8.087], [2.657, 5.803, 8.347], [1.706, 5.598, 9.688], [7.112, 9.356, 7.406], [8.732, 4.411, 6.2], [4.313, 8.902, 7.584], [8.168, 8.371, 5.172], [1.117, 1.859, 9.282], [1.107, 9.944, 11.61], [0.143, 8.202, 9.653], [4.19, 2.051, 7.724], [7.878, 3.098, 5.707], [4.225, 9.737, 17.517], [8.498, 5.76, 12.069], [0.688, 5.805, 19.089], [9.492, 5.888, 17.019], [0.716, 4.157, 22.827], [4.17, 5.792, 19.09], [4.218, 4.157, 22.827], [0.717, 9.406, 22.828], [9.469, 1.748, 20.818], [4.345, 3.099, 18.484], [0.724, 3.144, 18.934], [7.717, 9.405, 22.827], [7.805, 9.818, 17.494], [4.08, 4.687, 17.226], [6.016, 7.135, 18.646], [4.219, 9.406, 22.827], [2.462, 7.208, 18.68], [5.968, 9.723, 21.008], [5.966, 1.75, 20.818], [9.469, 9.722, 21.007], [9.503, 8.656, 17.216], [0.404, 4.111, 14.368], [0.69, 4.564, 17.431], [2.467, 8.255, 22.398], [4.214, 6.966, 22.765], [7.719, 0.635, 19.147], [9.468, 3.006, 22.4], [7.72, 8.325, 18.955], [4.218, 5.591, 21.297], [7.72, 4.156, 22.828], [7.72, 6.964, 22.768], [4.219, 1.716, 22.774], [9.439, 7.187, 18.664], [2.467, 4.475, 21.009], [0.727, 8.344, 19.026], [2.422, 0.642, 17.224], [9.468, 4.47, 21.005], [5.968, 3.005, 22.401], [9.468, 8.255, 22.398], [4.164, 0.59, 19.174], [0.718, 6.964, 22.771], [4.219, 0.344, 21.302], [2.462, 7.001, 20.814], [2.416, 5.86, 17.126], [0.718, 1.715, 22.773], [5.859, 0.655, 17.186], [7.844, 4.614, 17.047], [0.699, 9.78, 17.618], [2.47, 1.753, 20.819], [7.463, 3.107, 18.373], [9.438, 2.043, 18.638], [2.468, 3.007, 22.402], [0.769, 0.613, 19.187], [2.415, 8.639, 17.13], [2.441, 2.014, 18.692], [5.969, 4.473, 21.009], [5.969, 6.999, 20.816], [5.934, 1.852, 18.743], [7.771, 5.802, 19.046], [2.341, 3.328, 16.985], [6.436, 8.181, 14.457], [7.719, 0.341, 21.3], [0.717, 5.592, 21.298], [5.954, 5.629, 17.176], [0.61, 7.873, 14.702], [7.718, 1.714, 22.77], [0.719, 0.343, 21.301], [6.009, 8.645, 17.174], [7.72, 5.59, 21.298], [9.471, 6.998, 20.816], [5.968, 8.256, 22.397], [2.469, 9.727, 21.01], [1.815, 10.297, 14.293], [3.2, 1.725, 15.174], [10.321, 6.162, 13.283], [9.569, 0.623, 17.299], [2.405, 8.521, 14.162], [5.72, 1.633, 14.421], [3.124, 6.877, 14.316], [4.226, 8.283, 18.926], [3.772, 4.733, 11.22], [4.635, 3.764, 15.435], [9.553, 3.394, 17.09], [4.166, 9.878, 15.42], [6.101, 9.961, 14.513]]}, "structure_after_r2SCAN": {"cell_angstrom": [10.5, 10.5, 28.0], "elements": "Si O Si O O O O O O Si O O O O Si Si O Si O Si O O O O Si O Si Si O O Si O O Si Si Si O O O Si O Si O O O Si Si Si Si O O O O O O O O O O O Si Si O O Si O O Si O O O O Hf O O O O O O O O O O O Hf Hf Hf O Hf O O O O O Hf Hf O O Hf O Hf O O O Hf O O O O Hf Hf O O Hf O O O O Hf Hf O O Hf Hf O O Hf O O Hf O O O Hf Hf O O O Hf O Hf O Hf O O Nd Nd O U O O O O O O O U", "tags": "1110101011001010111000011000011000001001101011011110011011100010000111001111212221121112122211122121222212112221222121112112111221111221122122221111111111111", "positions_angstrom": [[5.528, 8.22, 11.521], [10.419, 1.286, 10.208], [1.288, 8.51, 10.731], [9.895, 1.526, 6.101], [7.407, 3.144, 14.872], [2.95, 8.216, 5.378], [4.32, 8.422, 12.53], [3.954, 6.67, 8.803], [8.04, 9.389, 15.103], [-0.015, 0.666, 11.7], [7.539, 0.433, 5.332], [5.524, 9.154, 5.303], [1.294, 7.489, 11.996], [8.316, 4.594, 7.744], [8.044, 9.576, 11.295], [4.426, 3.384, 8.626], [2.7, 2.457, 13.343], [7.169, 4.754, 8.97], [2.049, 2.828, 10.213], [0.412, 2.685, 6.643], [1.203, 8.597, 7.29], [1.874, 0.763, 8.268], [1.94, 2.366, 6.227], [7.738, 6.177, 9.544], [7.872, 6.569, 11.137], [10.326, 4.081, 6.078], [7.068, 9.426, 5.774], [8.041, 10.284, 8.373], [0.317, 2.795, 8.272], [5.254, 8.613, 9.987], [1.254, 3.067, 13.252], [9.375, 7.399, 7.324], [2.1, 6.208, 6.873], [9.219, 7.242, 5.706], [4.06, 9.236, 6.033], [2.875, 1.327, 7.078], [0.268, 1.847, 12.759], [3.12, 4.274, 8.298], [8.546, 5.795, 5.381], [5.3, 3.713, 11.193], [6.592, 9.43, 12.049], [1.636, 7.568, 6.1], [8.552, 8.077, 11.147], [5.764, 4.244, 8.273], [6.74, 4.192, 10.517], [6.056, 2.656, 14.157], [8.265, 1.59, 6.209], [4.002, 8.274, 9.037], [2.285, 4.362, 10.793], [4.759, 2.672, 10.064], [7.666, 10.26, 9.903], [0.289, 7.352, 5.174], [3.415, 0.221, 6.034], [1.29, 4.343, 12.127], [2.675, 8.666, 9.878], [9.588, 9.929, 8.037], [6.307, 6.815, 11.599], [5.729, 3.212, 12.665], [9.038, 0.028, 12.115], [7.849, 1.303, 7.788], [10.303, 8.498, 8.087], [2.657, 5.803, 8.347], [1.775, 5.571, 9.762], [7.112, 9.356, 7.406], [8.732, 4.411, 6.2], [4.313, 8.902, 7.584], [8.168, 8.371, 5.172], [1.108, 1.863, 9.286], [1.025, 9.956, 11.437], [0.171, 8.121, 9.611], [4.19, 2.051, 7.724], [7.878, 3.098, 5.707], [4.33, 8.869, 17.177], [8.775, 5.735, 12.145], [0.799, 4.897, 18.616], [9.599, 5.049, 16.539], [0.842, 3.22, 22.388], [4.297, 4.898, 18.716], [4.344, 3.221, 22.389], [0.844, 8.47, 22.389], [9.596, 0.811, 20.379], [4.468, 2.184, 18.102], [0.856, 2.25, 18.429], [7.844, 8.468, 22.388], [7.949, 8.902, 17.17], [4.214, 3.829, 16.924], [6.134, 6.277, 18.258], [4.345, 8.469, 22.389], [2.576, 6.32, 18.256], [6.095, 8.786, 20.569], [6.092, 0.813, 20.38], [9.595, 8.786, 20.568], [9.521, 7.704, 16.81], [0.664, 3.855, 14.557], [0.821, 3.684, 16.827], [2.593, 7.319, 21.96], [4.341, 6.029, 22.326], [7.838, -0.273, 18.74], [9.595, 2.069, 21.962], [7.838, 7.412, 18.609], [4.344, 4.654, 20.859], [7.846, 3.22, 22.39], [7.846, 6.028, 22.329], [4.346, 0.779, 22.336], [9.581, 6.257, 18.253], [2.594, 3.538, 20.57], [0.844, 7.443, 18.466], [2.57, -0.218, 16.74], [9.595, 3.533, 20.566], [6.094, 2.069, 21.962], [9.595, 7.318, 21.96], [4.314, -0.318, 18.754], [0.844, 6.027, 22.333], [4.346, -0.593, 20.863], [2.588, 6.065, 20.375], [2.576, 5.004, 16.711], [0.845, 0.778, 22.335], [6.019, -0.175, 16.713], [7.989, 3.759, 16.716], [0.782, 8.796, 16.944], [2.596, 0.816, 20.381], [7.596, 2.21, 17.998], [9.616, 1.129, 18.206], [2.594, 2.071, 21.964], [0.906, -0.304, 18.714], [2.656, 7.758, 16.726], [2.511, 1.088, 18.259], [6.096, 3.537, 20.571], [6.095, 6.062, 20.377], [6.073, 0.984, 18.326], [7.931, 4.881, 18.638], [2.511, 2.454, 16.554], [6.436, 7.566, 14.16], [7.846, -0.596, 20.862], [0.844, 4.656, 20.859], [6.085, 4.8, 16.823], [0.666, 7.908, 14.882], [7.844, 0.778, 22.331], [0.846, -0.594, 20.862], [6.138, 7.835, 16.805], [7.846, 4.653, 20.86], [9.598, 6.062, 20.377], [6.094, 7.319, 21.959], [2.595, 8.79, 20.572], [2.137, 9.917, 13.827], [3.441, 1.06, 14.861], [10.514, 5.982, 13.508], [9.696, -0.297, 16.876], [2.538, 8.107, 13.879], [5.848, 0.994, 14.082], [2.691, 6.285, 13.929], [4.364, 7.382, 18.556], [3.87, 4.619, 11.235], [4.833, 3.027, 15.174], [9.653, 2.509, 16.675], [4.291, 9.168, 15.083], [6.263, 9.35, 14.398]]}, "notes_on_the_results": {"known_limit": "Where our DFT code holds a lanthanide's 4f shell in the core, it uses pslibrary's PAW files with an added f projector. That projector was set by agreement with VASP, so a repeat in VASP isn't wholly independent. "}, "run_times": ["melt and quench of 2 cells with the learned potential PET-MAD, 64 runs (157 atoms): 1,991 to 5,179 s each on 4 vCPUs (AMD EPYC, Intel Xeon).", "r²SCAN relaxation in our DFT code, 126 runs (157 atoms): 367 to 2,082 s each on 16 vCPUs (AMD EPYC, Intel Xeon).", "HSE06 single point in our DFT code, 4 runs (157 atoms): 545 to 947 s each on 16 vCPUs (AMD EPYC)."]}